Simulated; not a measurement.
{"subject": "A step of wet etching: the Si–O bond of Si(OSiH₃)₂(CH₃)–OSiH₃, attacked in water by water, helped by F⁻, with 3 further water molecules", "context": "The cluster is a free molecule that stands for one site of a low-k organosilicate, with no lattice to hold it. The etchant is met in ammonium fluoride. Clusters and etchants are crossed systematically, so this needn't be a workable etch, and one step's rate isn't a film's etch rate.", "cluster_smiles": "C[Si:1](O[SiH3])(O[SiH3])[O:2][SiH3]", "etchant_smiles": "[OH2:3].[F-]", "numbered_atoms": "1 is the centre, 2 leaves it, and 3 or an atom like it attacks. Protons on N, O, S and halogens are free to move, so the names are of the starting forms.", "total_charge": -1, "method": {"search": "A learned potential (OrbMol-v2), with a correction for the solvent that we fitted to DFT, searched at random for the complexes, intermediates and saddles, with protons passing directly or by way of the other molecules. It kept only paths on which the named etchant breaks the named bond, though a water may bind the centre too, and which leave the cluster's other bonds whole. So an attack by another of the molecules, on another bond or on a capping group may be faster. Most of that search ran on a quicker network that we taught to copy the potential, which then refined the lowest. All structures are closed shells, so no path by way of radicals, or of the solid's own electrons and holes, was searched.", "structures_and_vibrations": "B3LYP-D4 in PySCF, in a C-PCM continuum of water with SMD's radii (but at least 2 Å for metals), then converged the lowest candidates, followed each saddle downhill to both its ends by relaxations in short steps, and gave the vibrations, by differences of its forces. Its basis is def2-SVP on H to F, and def2-TZVP on heavier atoms without the main groups' f functions, with diffuse functions on N, chalcogens and halogens. Every structure, vibration and energy here is from DFT or beyond. ", "energies": "Final energies are single points by PySCF, in the def2-TZVPD basis with density fitting, in SMD's continuum of water at 25 °C, with SMD18's radii for Br and I and at least 2 Å for each metal. Elements past Kr have def2's scalar-relativistic core potentials, and there is no other relativity, no spin–orbit coupling and no counterpoise correction. The second continuum is C-PCM, with 1.2 times the van der Waals radii (1.32 Å for H, and at least 2.4 Å for metals) and no surface tensions. The values in a vacuum are on the same structures. There most ions with two or more negative charges don't bind their last electrons, which only the basis holds in. CCSD(T) is a composite estimate of its basis limit in a vacuum, with ωB97M-V's solvation energy added: Hartree–Fock in quadruple zeta, MP2's correlation extrapolated from triple and quadruple zeta (both by PySCF), and Psi4's DLPNO-CCSD(T) less its local MP2 in triple zeta, with its normal cut-offs, but for a tight one on pairs and looser ones on triples. The bases are jun-cc-pV(n+d)Z for H, B to F and Al to Cl, cc-pwCVnZ for the d block, and aug-cc-pwCVnZ less its highest diffuse shell for the heavier p block, with core potentials from Cu on. The d block's outer cores and the heavier p block's d shells are correlated, and other cores are frozen. On 14 small reactions of ours, the local approximation was 0.014 eV (0.6% of their mean size) from canonical CCSD(T) on average, and at most 0.04 eV (3%), and bound every complex a little too weakly.", "charges_and_bond_orders": "Charges, Wiberg's bond orders (both in intrinsic atomic orbitals) and frontier levels are ωB97M-V's in SMD. Atoms are numbered by their lines in that point's own structure, and angles are in degrees.", "free_energies": "A free energy adds to each method's energy the zero-point and thermal terms of a rigid rotor and harmonic oscillator, with Grimme's free-rotor entropy for soft modes, at 1 mol/L. Each state is the lowest arrangement that was found for it, with no symmetry number or entropy of conformers, so values are for one bond. Changes of conformer and of hydrogen bonds, the moves of protons away from an intermediate's centre or within the reactants' and products' complexes, and a metal's uptake of water are all taken to be fast.", "barriers_and_rates": "The barrier is the largest rise in free energy along the path, from the separate reactants, their complex, or any intermediate that is reached before that rise's top. B3LYP-D4, with estimated thermal terms, judges which minima off the path are so reached. But where such a minimum seemed deep enough to raise the barrier, and its way in lay within about 30 kJ/mol of that top, ωB97M-V at 25 °C settles it for all methods. Every method's barrier is along the path that is lowest by ωB97M-V, which needn't be its own lowest. Rates are Eyring's, with no tunnelling or recrossing. The continuum is that of pure water at 25 °C at every temperature, which is a rough stand-in for a hot or concentrated bath, and its own entropy is counted in the energy. Bringing molecules together costs a gas's entropy here, so a barrier from the separate reactants probably grows too fast with temperature, by roughly 15 kJ/mol in 100 K, and these rates give no reliable activation energy."}, "known_errors": "These calculations missed their check against measurements, in every method. On 31 measured rates of molecules in water, ωB97M-V's barriers are 13 kJ/mol (17%) off on average, which is over a hundredfold in rate. It orders 49 of 53 clearly different pairs of molecules' rates rightly, but its differences are about as far off as the measured ones are large. Against 19 etch rates of Si, Ge and their compounds, each taken as one site's barrier, it's 27 kJ/mol (30%) off, and orders only 16 of 21 clear pairs rightly, so it doesn't predict selectivities. Its 22 activation energies are 30 kJ/mol (51%) too low on average. No molecule tested an oxidation, fluoride's attack on Si, or any bond of Si or Ge but Si–O, and nothing tested HfO₂, ZrO₂, a low-k film or any III–V compound but AlN. For Si–O bonds, ωB97M-V's barriers are 13 kJ/mol (19%) too high on average for four methylsiloxanes with H₃O⁺ and OH⁻, but 30 (30%) too low against six etch rates of silica. Water's own path also runs in such a bath, so a barrier above water's doesn't mean that this etchant slows the step. In our own tests, three new searches in place of the one, with an earlier and less thorough way of following them up, moved 102 barriers by 4 kJ/mol (6%) on average, 13 of them by over 10, and by at most 26. Converging and vibrating the structures again in a triple-zeta basis on every atom moved 21 smaller cases' barriers by 1.2 kJ/mol (1.4%) on average, and by at most 4. The forces leave out the grid's response. Adding it, on a finer grid, moved 34 structures' free energies by 0.3 kJ/mol on average (0.4% of a typical barrier), and by at most 3.", "separate_reactants": {"about": "The zero of every level is the cluster alone at 1 mol/L, and the etchant together with its waters at 1 mol/L, each in the continuum. The etchant's waters are arranged as in a further search, for forms with fewer hydrogen bonds, whose softer vibrations lower the free energy. ", "cluster": {"centre": "Si2", "centre's_charge": 1.84, "centre's_neighbours": [{"atoms": "Si2–O7", "group": "O(Si), which leaves", "length_ang": 1.637, "bond_order": 0.72, "charge": -1.01, "hydrogen_bonds_accepted": 0}, {"atoms": "Si2–C1", "group": "CH₃", "length_ang": 1.834, "bond_order": 0.82, "charge": -0.93, "angle_from_the_leaving_atom": 111}, {"atoms": "Si2–O3", "group": "O(Si)", "length_ang": 1.637, "bond_order": 0.72, "charge": -1.01, "hydrogen_bonds_accepted": 0, "angle_from_the_leaving_atom": 108}, {"atoms": "Si2–O5", "group": "O(Si)", "length_ang": 1.637, "bond_order": 0.72, "charge": -1.01, "hydrogen_bonds_accepted": 0, "angle_from_the_leaving_atom": 108}], "highest_filled_eV": -10.901, "lowest_empty_eV": 0.839}, "etchant_with_its_waters": {"molecules": "F⁻ + 4 H₂O", "highest_filled_eV": -11.175, "imaginary_modes_counted_as_real_per_cm": ["52i", "10i"]}}, "mechanism": "associative: the centre takes a new group, and the bond breaks afterwards", "lowest_path_found": [{"point": "the reactants' complex", "molecules": "Si₄CH₁₂O₃ + F⁻ + 4 H₂O", "free_energy_at_25_C_kJ_per_mol": {"ωB97M-V": 46.0, "PBE0-D3(BJ)": 47.1, "r²SCAN-D4": 42.0, "LC-ωPBE-D3(BJ)": 50.2, "ωB97M-V in C-PCM": 50.7}, "energy_without_thermal_terms_by_ωB97M-V_kJ_per_mol": -32.5, "centre": "Si2", "centre's_charge": 1.83, "centre's_neighbours": [{"atoms": "Si2–O7", "group": "O(Si), which leaves", "length_ang": 1.638, "bond_order": 0.72, "charge": -1.0, "hydrogen_bonds_accepted": 1}, {"atoms": "Si2–C1", "group": "CH₃", "length_ang": 1.837, "bond_order": 0.81, "charge": -0.94, "angle_from_the_leaving_atom": 112}, {"atoms": "Si2–O3", "group": "O(Si)", "length_ang": 1.638, "bond_order": 0.72, "charge": -1.0, "hydrogen_bonds_accepted": 1, "angle_from_the_leaving_atom": 107}, {"atoms": "Si2–O5", "group": "O(Si)", "length_ang": 1.638, "bond_order": 0.72, "charge": -1.0, "hydrogen_bonds_accepted": 1, "angle_from_the_leaving_atom": 107}], "imaginary_modes_counted_as_real_per_cm": ["48i", "7i"]}, {"point": "saddle 1", "what": "Between the two ends of its descents, Si2–O12 forms.", "unstable_mode_per_cm": "74i", "that_mode_mostly_changes": ["Si2–O12"], "free_energy_at_25_C_kJ_per_mol": {"ωB97M-V": 84.0, "PBE0-D3(BJ)": 88.7, "r²SCAN-D4": 80.4, "LC-ωPBE-D3(BJ)": 90.7, "ωB97M-V in C-PCM": 82.2}, "energy_without_thermal_terms_by_ωB97M-V_kJ_per_mol": -6.0, "centre": "Si2", "centre's_charge": 1.77, "centre's_neighbours": [{"atoms": "Si2–O7", "group": "O(Si), which leaves", "length_ang": 1.715, "bond_order": 0.59, "charge": -1.02, "hydrogen_bonds_accepted": 0}, {"atoms": "Si2–C1", "group": "CH₃", "length_ang": 1.858, "bond_order": 0.81, "charge": -0.91, "angle_from_the_leaving_atom": 100}, {"atoms": "Si2–O3", "group": "O(Si)", "length_ang": 1.658, "bond_order": 0.7, "charge": -1.01, "hydrogen_bonds_accepted": 0, "angle_from_the_leaving_atom": 97}, {"atoms": "Si2–O5", "group": "O(Si)", "length_ang": 1.659, "bond_order": 0.7, "charge": -1.01, "hydrogen_bonds_accepted": 0, "angle_from_the_leaving_atom": 96}, {"atoms": "Si2–O12", "group": "OH₂", "length_ang": 2.209, "bond_order": 0.24, "charge": -0.76, "hydrogen_bonds_accepted": 0, "angle_from_the_leaving_atom": 175}]}, {"point": "intermediate 1", "what": "an adduct", "molecules": "Si₄CH₁₄O₄ + F⁻ + 3 H₂O", "free_energy_at_25_C_kJ_per_mol": {"ωB97M-V": 80.0, "PBE0-D3(BJ)": 84.1, "r²SCAN-D4": 75.4, "LC-ωPBE-D3(BJ)": 85.7, "ωB97M-V in C-PCM": 77.6}, "energy_without_thermal_terms_by_ωB97M-V_kJ_per_mol": -8.5, "centre": "Si2", "centre's_charge": 1.76, "centre's_neighbours": [{"atoms": "Si2–O7", "group": "O(Si), which leaves", "length_ang": 1.668, "bond_order": 0.69, "charge": -1.01, "hydrogen_bonds_accepted": 0}, {"atoms": "Si2–C1", "group": "CH₃", "length_ang": 1.864, "bond_order": 0.8, "charge": -0.91, "angle_from_the_leaving_atom": 121}, {"atoms": "Si2–O3", "group": "O(Si)", "length_ang": 1.667, "bond_order": 0.69, "charge": -1.01, "hydrogen_bonds_accepted": 0, "angle_from_the_leaving_atom": 117}, {"atoms": "Si2–O5", "group": "O(Si)", "length_ang": 1.739, "bond_order": 0.56, "charge": -1.02, "hydrogen_bonds_accepted": 0, "angle_from_the_leaving_atom": 94}, {"atoms": "Si2–O13", "group": "OH₂", "length_ang": 2.053, "bond_order": 0.32, "charge": -0.74, "hydrogen_bonds_accepted": 0, "angle_from_the_leaving_atom": 82}], "imaginary_modes_counted_as_real_per_cm": ["4i"]}, {"point": "saddle 2", "what": "Between the two ends of its descents, H28 moves from O11 to F10 and H33 moves from O13 to O11.", "unstable_mode_per_cm": "421i", "that_mode_mostly_changes": ["O13–H33", "F10–H28", "O11–H28", "O11–H33"], "free_energy_at_25_C_kJ_per_mol": {"ωB97M-V": 110.7, "PBE0-D3(BJ)": 106.2, "r²SCAN-D4": 96.0, "LC-ωPBE-D3(BJ)": 112.6, "ωB97M-V in C-PCM": 101.8}, "energy_without_thermal_terms_by_ωB97M-V_kJ_per_mol": 22.3, "centre": "Si2", "centre's_charge": 1.76, "centre's_neighbours": [{"atoms": "Si2–O7", "group": "O(Si), which leaves", "length_ang": 1.82, "bond_order": 0.48, "charge": -1.02, "hydrogen_bonds_accepted": 0}, {"atoms": "Si2–C1", "group": "CH₃", "length_ang": 1.88, "bond_order": 0.77, "charge": -0.91, "angle_from_the_leaving_atom": 92}, {"atoms": "Si2–O3", "group": "O(Si)", "length_ang": 1.704, "bond_order": 0.64, "charge": -0.99, "hydrogen_bonds_accepted": 1, "angle_from_the_leaving_atom": 88}, {"atoms": "Si2–O5", "group": "O(Si)", "length_ang": 1.688, "bond_order": 0.67, "charge": -1.01, "hydrogen_bonds_accepted": 0, "angle_from_the_leaving_atom": 89}, {"atoms": "Si2–O13", "group": "OH", "length_ang": 1.807, "bond_order": 0.51, "charge": -0.84, "hydrogen_bonds_accepted": 1, "angle_from_the_leaving_atom": 174}], "other_changing_bonds": [{"atoms": "F10–H28", "length_ang": 1.175, "bond_order": 0.38}, {"atoms": "O11–H28", "length_ang": 1.174, "bond_order": 0.46}, {"atoms": "O11–H33", "length_ang": 1.106, "bond_order": 0.54}, {"atoms": "O13–H33", "length_ang": 1.344, "bond_order": 0.31}]}, {"point": "intermediate 2", "what": "an adduct", "molecules": "Si₄CH₁₃O₄⁻ + HF + 3 H₂O", "free_energy_at_25_C_kJ_per_mol": {"ωB97M-V": 95.2, "PBE0-D3(BJ)": 98.1, "r²SCAN-D4": 89.0, "LC-ωPBE-D3(BJ)": 101.6, "ωB97M-V in C-PCM": 88.9}, "energy_without_thermal_terms_by_ωB97M-V_kJ_per_mol": 3.2, "centre": "Si2", "centre's_charge": 1.75, "centre's_neighbours": [{"atoms": "Si2–O7", "group": "O(Si), which leaves", "length_ang": 1.928, "bond_order": 0.4, "charge": -0.95, "hydrogen_bonds_accepted": 1}, {"atoms": "Si2–C1", "group": "CH₃", "length_ang": 1.869, "bond_order": 0.78, "charge": -0.91, "angle_from_the_leaving_atom": 89}, {"atoms": "Si2–O3", "group": "O(Si)", "length_ang": 1.774, "bond_order": 0.54, "charge": -1.01, "hydrogen_bonds_accepted": 1, "angle_from_the_leaving_atom": 175}, {"atoms": "Si2–O5", "group": "O(Si)", "length_ang": 1.677, "bond_order": 0.66, "charge": -1.0, "hydrogen_bonds_accepted": 0, "angle_from_the_leaving_atom": 86}, {"atoms": "Si2–O9", "group": "OH", "length_ang": 1.693, "bond_order": 0.69, "charge": -0.86, "hydrogen_bonds_accepted": 1, "angle_from_the_leaving_atom": 86}]}, {"point": "saddle 3", "what": "Between the two ends of its descents, Si2–O7 breaks and H27 moves from F10 to O7.", "unstable_mode_per_cm": "102i", "that_mode_mostly_changes": ["F10–H27", "Si2–O7", "O7–H27"], "free_energy_at_25_C_kJ_per_mol": {"ωB97M-V": 97.2, "PBE0-D3(BJ)": 99.8, "r²SCAN-D4": 90.8, "LC-ωPBE-D3(BJ)": 102.9, "ωB97M-V in C-PCM": 91.8}, "energy_without_thermal_terms_by_ωB97M-V_kJ_per_mol": 7.3, "centre": "Si2", "centre's_charge": 1.76, "centre's_neighbours": [{"atoms": "Si2–O7", "group": "OH(Si), which leaves", "length_ang": 2.057, "bond_order": 0.31, "charge": -0.92, "hydrogen_bonds_accepted": 0}, {"atoms": "Si2–C1", "group": "CH₃", "length_ang": 1.862, "bond_order": 0.79, "charge": -0.91, "angle_from_the_leaving_atom": 87}, {"atoms": "Si2–O3", "group": "O(Si)", "length_ang": 1.743, "bond_order": 0.57, "charge": -1.01, "hydrogen_bonds_accepted": 1, "angle_from_the_leaving_atom": 175}, {"atoms": "Si2–O5", "group": "O(Si)", "length_ang": 1.666, "bond_order": 0.67, "charge": -1.0, "hydrogen_bonds_accepted": 0, "angle_from_the_leaving_atom": 84}, {"atoms": "Si2–O9", "group": "OH", "length_ang": 1.682, "bond_order": 0.71, "charge": -0.86, "hydrogen_bonds_accepted": 1, "angle_from_the_leaving_atom": 84}], "other_changing_bonds": [{"atoms": "O7–H27", "length_ang": 1.158, "bond_order": 0.47}, {"atoms": "F10–H27", "length_ang": 1.19, "bond_order": 0.36}]}, {"point": "the products' complex", "molecules": "Si₃CH₁₀O₃ + SiH₄O + F⁻ + 3 H₂O", "free_energy_at_25_C_kJ_per_mol": {"ωB97M-V": 39.2, "PBE0-D3(BJ)": 38.4, "r²SCAN-D4": 33.4, "LC-ωPBE-D3(BJ)": 42.8, "ωB97M-V in C-PCM": 40.3}, "energy_without_thermal_terms_by_ωB97M-V_kJ_per_mol": -42.3, "centre": "Si2", "centre's_charge": 1.83, "centre's_neighbours": [{"atoms": "Si2–O7", "group": "OH(Si), which leaves", "length_ang": 3.825, "bond_order": 0, "charge": -0.9, "hydrogen_bonds_accepted": 1}, {"atoms": "Si2–C1", "group": "CH₃", "length_ang": 1.842, "bond_order": 0.81, "charge": -0.94}, {"atoms": "Si2–O3", "group": "O(Si)", "length_ang": 1.641, "bond_order": 0.71, "charge": -1.01, "hydrogen_bonds_accepted": 0}, {"atoms": "Si2–O5", "group": "O(Si)", "length_ang": 1.641, "bond_order": 0.7, "charge": -1.01, "hydrogen_bonds_accepted": 0}, {"atoms": "Si2–O9", "group": "OH", "length_ang": 1.633, "bond_order": 0.8, "charge": -0.94, "hydrogen_bonds_accepted": 0}]}], "barrier": {"at_25_C_kJ_per_mol": {"ωB97M-V": 110.7, "PBE0-D3(BJ)": 106.2, "r²SCAN-D4": 96.0, "LC-ωPBE-D3(BJ)": 112.6, "ωB97M-V in C-PCM": 101.8}, "range_over_the_methods_kJ_per_mol": 16.6, "that_range_as_percent_of_ωB97M-V's_barrier": 15, "by_ωB97M-V_it_runs": "from the separate reactants to saddle 2", "its_parts_by_ωB97M-V_kJ_per_mol": {"energy_in_a_vacuum": -55.9, "the_continuum": 78.2, "zero_point_energy": 8.7, "thermal_enthalpy": -13.9, "minus_T_times_entropy": 93.5}, "the_same_rise_by_the_structures'_B3LYP-D4_kJ_per_mol": 122.1}, "rates": [{"celsius": 25, "barrier_by_ωB97M-V_kJ_per_mol": 110.7, "log10_of_the_rate_per_second_with_1_mol_per_L_of_etchant": {"ωB97M-V": -6.6, "PBE0-D3(BJ)": -5.8, "r²SCAN-D4": -4.0, "LC-ωPBE-D3(BJ)": -6.9, "ωB97M-V in C-PCM": -5.0}, "log10_of_the_dilute_rate_constant_from_the_separate_reactants_by_ωB97M-V_L_per_mol_s": -6.6}, {"celsius": 80, "barrier_by_ωB97M-V_kJ_per_mol": 126.1, "log10_of_the_rate_per_second_with_1_mol_per_L_of_etchant": {"ωB97M-V": -5.8, "PBE0-D3(BJ)": -5.1, "r²SCAN-D4": -3.6, "LC-ωPBE-D3(BJ)": -6.1, "ωB97M-V in C-PCM": -4.5}}], "net_reaction": {"about": "That bond's reaction with the neutral reagent, between separate molecules in the continuum with no explicit water, each at 1 mol/L but for water, which is pure. Against eight measured equilibria, ωB97M-V's net reactions are 28 kJ/mol (109%) too favourable for the four in which HF replaces a borate's OH, and 6 (47%) off on average for the rest.", "smiles": "C[Si](O[SiH3])(O[SiH3])O[SiH3] + O >> C[Si](O)(O[SiH3])O[SiH3] + O[SiH3]", "free_energy_at_25_C_kJ_per_mol": {"ωB97M-V": 5.2, "PBE0-D3(BJ)": 6.6, "r²SCAN-D4": 4.5, "LC-ωPBE-D3(BJ)": 8.6, "CCSD(T)": 7.1, "ωB97M-V in C-PCM": 5.9}, "energy_without_thermal_terms_by_ωB97M-V_kJ_per_mol": 21.3}, "other_saddles_or_held_points": {"about": "These are the structures' own B3LYP-D4 energies, with no thermal terms, above the reactants' complex. None is on the paths above.", "list": [{"between": ["the reactants' complex", "an adduct"], "is_a_saddle": true, "energy_kJ_per_mol": 33.8, "changing_bonds_ang": ["Si–F 2.17"]}, {"between": ["the products' complex", "intermediate 1"], "is_a_saddle": true, "energy_kJ_per_mol": 82.4, "changing_bonds_ang": ["Si–O 2.39", "F–H 1.02", "O–H 1.40"]}, {"between": ["the reactants' complex", "a side reaction's product"], "is_a_saddle": true, "energy_kJ_per_mol": 94.5, "changing_bonds_ang": ["Si–O 2.57", "Si–O 2.55", "O–H 1.42", "F–H 1.01"]}, {"between": ["the reactants' complex", "the products' complex"], "is_a_saddle": true, "energy_kJ_per_mol": 97.3, "changing_bonds_ang": ["Si–O 2.46", "F–H 1.01", "O–H 1.41"]}, {"between": ["the reactants' complex", "intermediate 2"], "is_a_saddle": true, "energy_kJ_per_mol": 120.7, "changing_bonds_ang": ["F–H 0.94", "O–H 4.10"]}]}, "starts_in_the_search": 28826, "series": ["Si(OSiH₃)₂R–OSiH₃, in which what changes is the group R on the centre", "Si–OSiH₃, with OSiH₃ or CH₃ on the centre, in which what changes is the number of CH₃ groups on the centre", "Si(OSiH₃)₂(CH₃)–OSiH₃ with each etchant"], "structures_ang": {"the separate cluster": ["C -0.436 2.514 -1.015", "Si -0.142 0.832 -0.345", "O -1.552 0.116 0.077", "Si -2.288 -0.923 1.121", "O 0.814 0.897 0.982", "Si 1.932 0.108 1.898", "O 0.594 -0.116 -1.459", "Si 0.783 -1.652 -2.021", "H 0.515 2.979 -1.320", "H -0.908 3.155 -0.255", "H -1.099 2.469 -1.893", "H -1.984 -0.538 2.520", "H -1.806 -2.304 0.877", "H -3.748 -0.852 0.884", "H 2.375 1.025 2.972", "H 1.325 -1.108 2.493", "H 3.090 -0.284 1.059", "H -0.543 -2.267 -2.273", "H 1.557 -1.586 -3.281", "H 1.519 -2.465 -1.022"], "the reactants' complex": ["C 0.119 -3.255 0.963", "Si 0.042 -1.492 0.452", "O 1.413 -0.682 0.838", "Si 2.415 -0.378 2.123", "O -1.198 -0.698 1.172", "Si -2.835 -0.799 1.412", "O -0.166 -1.332 -1.165", "Si 0.494 -1.817 -2.606", "O -0.335 2.103 1.723", "F -0.166 2.835 -0.809", "O 1.954 1.334 -1.294", "O -1.900 1.039 -1.675", "O -0.250 5.335 -1.542", "H 0.282 -3.337 2.049", "H 0.946 -3.771 0.448", "H -0.821 -3.773 0.713", "H 3.371 -1.501 2.268", "H 1.615 -0.243 3.362", "H 3.145 0.875 1.837", "H -3.337 0.567 1.671", "H -3.099 -1.668 2.582", "H -3.484 -1.372 0.210", "H 0.133 -0.812 -3.628", "H 1.966 -1.919 -2.475", "H -0.066 -3.138 -2.974", "H -0.268 2.409 0.783", "H -0.598 1.171 1.644", "H 1.169 1.916 -1.133", "H 1.852 0.623 -0.639", "H -1.422 0.207 -1.525", "H -1.268 1.735 -1.361", "H -0.199 4.377 -1.276", "H 0.494 5.464 -2.147"], "saddle 1": ["C 1.596 0.571 1.997", "Si 0.188 0.051 0.904", "O 0.518 -0.434 -0.647", "Si 0.470 -1.892 -1.404", "O -1.344 0.631 1.167", "Si -2.686 -0.071 1.814", "O -0.103 -1.514 1.542", "Si 0.379 -2.613 2.642", "O 0.788 1.618 -3.562", "F -1.211 2.168 -2.022", "O 2.653 2.015 -1.594", "O 0.378 2.057 0.000", "O -2.939 0.230 -1.997", "H 2.047 1.540 1.748", "H 2.383 -0.201 1.959", "H 1.238 0.614 3.040", "H 0.871 -1.656 -2.813", "H -0.901 -2.461 -1.385", "H 1.410 -2.863 -0.792", "H -3.139 -1.231 1.008", "H -3.752 0.960 1.811", "H -2.451 -0.512 3.211", "H -0.507 -3.801 2.549", "H 0.299 -2.069 4.024", "H 1.780 -3.046 2.398", "H -0.023 1.802 -3.003", "H 0.737 0.676 -3.784", "H 3.106 2.853 -1.766", "H 2.058 1.876 -2.375", "H -0.285 2.126 -0.750", "H 1.250 2.119 -0.455", "H -2.250 0.952 -1.978", "H -2.559 -0.497 -1.485"], "intermediate 1": ["C -2.326 1.185 0.150", "Si -0.854 0.044 0.229", "O 0.677 0.678 0.053", "Si 1.878 0.991 1.130", "O -0.750 -0.072 1.961", "Si -1.417 0.415 3.359", "O -1.018 -1.603 0.021", "Si -1.007 -2.831 1.117", "O 2.343 -2.578 -0.785", "F 1.142 -1.268 -2.690", "O 2.374 0.987 -3.040", "O 0.057 2.419 -2.757", "O -0.864 0.018 -1.824", "H -3.203 0.667 0.575", "H -2.139 2.068 0.783", "H -2.591 1.531 -0.858", "H 2.346 -0.248 1.800", "H 3.006 1.561 0.351", "H 1.467 1.977 2.159", "H -2.852 0.031 3.449", "H -1.333 1.891 3.525", "H -0.691 -0.224 4.487", "H -1.194 -4.085 0.346", "H 0.282 -2.915 1.846", "H -2.115 -2.715 2.097", "H 1.862 -2.055 -1.483", "H 2.096 -2.168 0.055", "H 2.939 1.130 -2.266", "H 1.955 0.090 -2.896", "H 0.942 1.997 -2.907", "H -0.240 2.705 -3.634", "H -0.671 0.921 -2.184", "H -0.100 -0.547 -2.170"], "saddle 2": ["C 0.518 0.725 2.197", "Si -0.269 0.008 0.647", "O 0.710 -0.308 -0.711", "Si 1.397 -1.755 -1.128", "O -1.906 -0.376 0.506", "Si -2.699 -1.795 0.734", "O 0.039 -1.701 1.195", "Si 0.579 -2.578 2.443", "O 1.749 1.720 -2.312", "F -0.390 2.310 -3.823", "O -1.930 1.763 -2.136", "O 1.397 3.507 -0.293", "O -0.714 1.630 -0.014", "H 1.522 0.296 2.352", "H 0.609 1.820 2.190", "H -0.086 0.444 3.076", "H 0.405 -2.826 -1.378", "H 2.091 -1.483 -2.415", "H 2.427 -2.224 -0.170", "H -4.131 -1.510 0.450", "H -2.617 -2.297 2.129", "H -2.262 -2.864 -0.197", "H -0.150 -2.279 3.707", "H 0.393 -4.025 2.143", "H 2.029 -2.357 2.710", "H 1.365 1.000 -1.760", "H 1.021 1.957 -2.934", "H -1.174 2.024 -2.996", "H -2.307 0.887 -2.315", "H 1.652 2.930 -1.059", "H 2.100 3.381 0.362", "H 0.012 2.288 -0.019", "H -1.380 1.690 -1.180"], "intermediate 2": ["C -0.350 1.520 -0.710", "Si -0.371 -0.150 0.129", "O 0.472 0.390 1.593", "Si 1.113 -0.485 2.825", "O -1.767 -0.585 0.951", "Si -2.636 -0.010 2.216", "O -1.226 -0.901 -1.428", "Si -2.791 -1.422 -1.468", "O 0.826 -1.324 -0.104", "F -0.004 -0.750 -3.449", "O 2.510 0.399 -3.262", "O 3.277 -0.077 -0.609", "O 2.546 2.141 0.978", "H -1.315 1.714 -1.202", "H -0.140 2.340 -0.009", "H 0.423 1.536 -1.495", "H 2.551 -0.776 2.587", "H 1.010 0.309 4.076", "H 0.404 -1.775 3.027", "H -2.834 1.457 2.096", "H -1.968 -0.294 3.511", "H -3.955 -0.686 2.199", "H -3.022 -2.622 -0.628", "H -3.758 -0.362 -1.087", "H -3.068 -1.798 -2.881", "H 0.635 -1.936 -0.830", "H -0.565 -0.816 -2.536", "H 1.615 0.007 -3.308", "H 2.798 0.252 -2.332", "H 3.144 0.756 -0.104", "H 2.474 -0.602 -0.392", "H 2.254 2.902 0.454", "H 1.719 1.649 1.191"], "saddle 3": ["C -0.335 1.522 -0.688", "Si -0.319 -0.116 0.198", "O 0.517 0.411 1.633", "Si 1.135 -0.443 2.896", "O -1.726 -0.591 0.954", "Si -2.689 -0.081 2.180", "O -1.227 -0.899 -1.474", "Si -2.805 -1.388 -1.503", "O 0.826 -1.314 -0.088", "F 0.000 -0.713 -3.466", "O 2.458 0.383 -3.290", "O 3.299 -0.108 -0.641", "O 2.630 2.130 0.951", "H -1.324 1.710 -1.131", "H -0.085 2.354 -0.014", "H 0.396 1.515 -1.511", "H 2.574 -0.740 2.675", "H 1.012 0.378 4.126", "H 0.414 -1.724 3.100", "H -3.044 1.349 2.003", "H -2.017 -0.246 3.493", "H -3.921 -0.904 2.156", "H -3.036 -2.589 -0.667", "H -3.733 -0.310 -1.081", "H -3.119 -1.738 -2.914", "H 0.603 -1.910 -0.817", "H -0.633 -0.805 -2.463", "H 1.559 -0.018 -3.323", "H 2.768 0.235 -2.370", "H 3.184 0.726 -0.134", "H 2.498 -0.627 -0.408", "H 2.340 2.890 0.426", "H 1.800 1.661 1.194"], "the products' complex": ["C -2.735 2.578 0.627", "Si -1.405 1.325 0.398", "O -0.058 2.045 -0.203", "Si 1.532 2.398 -0.001", "O -1.843 0.181 -0.694", "Si -2.872 -0.329 -1.863", "O 1.553 -0.942 -0.467", "Si 1.011 -1.160 -2.008", "O -1.076 0.599 1.824", "F 0.262 -1.575 1.624", "O 2.589 -1.472 2.982", "O 4.043 -0.749 0.629", "O -1.486 -3.310 0.646", "H -3.667 2.103 0.973", "H -2.945 3.097 -0.322", "H -2.435 3.333 1.371", "H 1.669 3.868 0.157", "H 2.075 1.735 1.207", "H 2.295 1.978 -1.199", "H -4.182 0.356 -1.725", "H -3.063 -1.792 -1.726", "H -2.307 -0.033 -3.202", "H -0.138 -2.099 -2.037", "H 0.609 0.124 -2.629", "H 2.129 -1.729 -2.803", "H -0.553 -0.255 1.800", "H 1.004 -1.201 0.335", "H 3.186 -1.209 2.251", "H 1.708 -1.532 2.545", "H 4.299 0.185 0.650", "H 3.182 -0.766 0.146", "H -1.550 -3.088 -0.294", "H -0.831 -2.664 1.009"]}, "run_times": ["search by a learned potential (OrbMol-v2) plus a model of solvation, 3 runs (33 atoms): 684 to 1,257 s each on 32 vCPUs (AMD EPYC, Intel Xeon).", "convergence of saddles, with the descents to their ends, by B3LYP-D4 in C-PCM water, in PySCF, 13 runs (33 atoms): 137 to 2,154 s each on 16 vCPUs (AMD EPYC, Intel Xeon).", "relaxation of the lowest candidates by B3LYP-D4 in C-PCM water, in PySCF, 6 runs (33 atoms): 621 to 1,135 s each on 16 vCPUs (AMD EPYC, Intel Xeon).", "vibrations by B3LYP-D4 in C-PCM water, in PySCF, 7 runs (33 atoms): 780 to 1,253 s each on 32 vCPUs (AMD EPYC, Intel Xeon).", "def2-TZVPD single points in PySCF, in four functionals in SMD water, and in ωB97M-V also in C-PCM and a vacuum, 10 runs (33 atoms): 785 to 1,078 s each on 8 vCPUs (AMD EPYC, Intel Xeon).", "search by a learned potential (OrbMol-v2) plus a model of solvation, 3 runs (13 to 20 atoms): 240 to 417 s each on 16 vCPUs (AMD EPYC).", "relaxation of the lowest candidates by B3LYP-D4 in C-PCM water, in PySCF, 2 runs (17 to 20 atoms): 146 to 205 s each on 8 vCPUs (AMD EPYC).", "vibrations by B3LYP-D4 in C-PCM water, in PySCF, 2 runs (17 to 20 atoms): 178 to 328 s each on 16 vCPUs (AMD EPYC).", "relaxation of the lowest candidates by B3LYP-D4 in C-PCM water, in PySCF, 3 runs (3 to 13 atoms): 17 to 125 s each on 4 vCPUs (AMD EPYC).", "vibrations by B3LYP-D4 in C-PCM water, in PySCF, 3 runs (3 to 13 atoms): 7 to 176 s each on 4 vCPUs (AMD EPYC).", "search by a learned potential (OrbMol-v2) plus a model of solvation, 2 runs (3 to 6 atoms): 10 to 18 s each on 4 vCPUs (AMD EPYC).", "def2-TZVPD single points in PySCF, in four functionals in SMD water, and in ωB97M-V also in C-PCM and a vacuum, 5 runs (3 to 20 atoms): 18 to 327 s each on 4 vCPUs (AMD EPYC)."]}